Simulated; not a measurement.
{"formula": "Cs3Tl3CaCl8", "space_group": "R-3m", "property": "electric field gradients and quadrupole couplings", "method": {"name": "r²SCAN+rVV10", "program": "dft", "known_error": "In our tests on 74 crystals, 83 quadrupole couplings of various elements lay typically 10% from the measured ones, and within 25% four times in five, though small ones can be far off."}, "notes": ["The gradients are for atoms at rest. Vzz is the tensor's principal value of largest size. A coupling is the size of eQVzz/h, for the isotope's tabulated quadrupole moment Q (Stone, IAEA, INDC(NDS)-0833, 2021). A site's number counts its element's sites in the structure's order.", "Spin–orbit coupling is left out, which can move the gradients at and beside Tl. In our tests it moved some heavy elements' by next to nothing, and Bi's in Bi₂Se₃ by over half.", "We haven't compared a gradient at Tl with measurement, so the known error doesn't cover it.", "The remaining notes are on the crystal's structure and ground state.", "Without spin–orbit coupling, the gap in r²SCAN+rVV10 of a halide of Tl or Pb is typically about 10% too narrow.", "With spin–orbit coupling a gap in r²SCAN+rVV10 is usually too narrow, so it needn't be nearer the real one than the gap without."], "structure": {"cell": {"a": 9.07, "c": 23.767}, "sites": [["Cs", "9d", 0.5, 0, 0.5], ["Tl", "9e", 0.5, 0, 0], ["Ca", "3a", 0, 0, 0], ["Cl", "6c", 0, 0, 0.2574], ["Cl", "18h", 0.1441, 0.8559, 0.0662]], "relaxed_in": "r²SCAN+rVV10", "starting_structure": "a calculated one from the Alexandria database"}, "values": {"sites": {"Cs": {"Vzz_1e21_V_per_m2": -8.5, "asymmetry": 0.39, "isotope": "133Cs", "quadrupole_coupling_size_MHz": 0.705, "highest_NQR_line_MHz": 0.149}, "Tl": {"Vzz_1e21_V_per_m2": 6.2, "asymmetry": 0.3}, "Ca": {"Vzz_1e21_V_per_m2": 0.27, "asymmetry": 0.0, "isotope": "43Ca", "quadrupole_coupling_size_MHz": 0.265, "highest_NQR_line_MHz": 0.057}, "Cl1": {"Vzz_1e21_V_per_m2": 0.44, "asymmetry": 0.0, "Vzz_axis": "along c", "isotope": "35Cl", "quadrupole_coupling_size_MHz": 0.861, "highest_NQR_line_MHz": 0.43}, "Cl2": {"Vzz_1e21_V_per_m2": 0.98, "asymmetry": 0.2, "Vzz_axis": "at 27° to its shortest bond (to Ca)", "isotope": "35Cl", "quadrupole_coupling_size_MHz": 1.94, "highest_NQR_line_MHz": 0.978}}}, "ground_state": {"method": "r²SCAN+rVV10", "program": "dft", "energy_above_hull_meV_per_atom": 62, "magnetic_order": "none"}, "notes_on_the_results": {"notes": ["By Löwdin's projections, Cl1's p orbital along the axis of Vzz holds 1.81 electrons, and the two across it 1.82 each on average; Cl2's p orbital along the axis of Vzz holds 1.84 electrons, and the two across it 1.83 each on average. These counts move charge from anions to cations, so they compare only between sites with like neighbours, and to about 0.03 electron. In our tests an imbalance of under 0.2 electron followed the gradient poorly."]}, "run_times": {"this_property": ["r²SCAN+rVV10 single point with electric field gradients (15 atoms, 4×4×4 k-mesh): 18 s on 4 vCPUs (AMD EPYC).", "r²SCAN+rVV10 single point (15 atoms, 4×4×4 k-mesh): 20 s on 4 vCPUs (AMD EPYC).", "Together these used 2.5 vCPU-minutes."]}}